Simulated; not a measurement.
{"formula": "Ca3SbO6", "space_group": "C2/m", "property": "orbital make-up of the electronic states", "method": {"name": "r²SCAN, with Löwdin's projections of the states", "program": "our DFT code", "known_error": "In our tests on 61 crystals, our DFT code and VASP agreed within 0.05 eV on a centre and 1 point on a share nine times in ten, but another choice of orbitals often changes a share by 10 to 60% of itself, and typically moves a centre by 0.1 eV, or by 0.3 for an early metal's d and 0.7 for a metal's p."}, "notes": ["Our DFT code projects the states on free atoms' orbitals, made orthogonal by Löwdin's method, and our own script averages over energy, so counts and shares are approximate.", "A shell's centre is the mean energy of the middle 80% of its filled states, over all its element's atoms, and its marks are the means around their 10% and 90% points. Its count includes its share of the bonds, so a formally empty shell has one too.", "What a shell has below the lowest energy that is counted, as in the 2s bands of N, O and F, is left out, so its count can be short.", "Energies are from the Fermi level, and states are counted down to −12 eV, or −17 for Sb 5s. A shell may have gaps between its marks, so its centre is a mean and needn't be a level. Weight in a distant band can pull a mark far out, and the centre too.", "Densities of states are of both spins, and are converged to about 5%, except beside narrow peaks and in dips. Those at the Fermi level are averaged over about 0.1 eV, so beside a steep edge they take in its tail.", "The rest of the states lies in shells that aren't named, such as most elements' outer s, or in no orbital, as between the atoms. Most metals' empty p shells aren't projected on, so their neighbours' counts and shares take in part of that weight.", "The empty d shell of Ca is projected on for the shares, and not for the counts.", "The d shell of Ca is wide enough to take in part of the neighbours' states, so its weight at the Fermi level can be too high.", "These states are calculated without spin–orbit coupling, which would split Sb 5p.", "The remaining notes are on the crystal's structure and ground state.", "r²SCAN can give a metal moments that are too large, or that the real one lacks, and can choose the wrong order."], "caution": "The crystal's structure or ground state is in some doubt; see the notes after the results.", "values": {"filled_shells": {"Sb 5s": {"electrons_per_atom": 0.6, "centre_eV": -7.02, "lower_mark_eV": -7.1, "upper_mark_eV": -6.9}, "Sb 5p": {"electrons_per_atom": 1.0, "centre_eV": -3.89, "lower_mark_eV": -4.2, "upper_mark_eV": -3.5}, "O 2p": {"electrons_per_atom": 5.2, "centre_eV": -1.7, "lower_mark_eV": -4.1, "upper_mark_eV": -0.5}}, "states_at_the_fermi_level_per_eV_per_atom": 0.16, "mean_states_per_eV_per_atom_in_ranges_from_the_fermi_level": {"−1.5 to 0 eV": 1.15, "−0.3 to 0 eV": 0.43, "0 to 0.3 eV": 0.26, "0 to 1.5 eV": 0.067}, "shares_at_the_fermi_level_percent": {"O 2p": 95, "Ca 3d": 3, "the rest": 2}, "states_at_the_fermi_level_per_eV_per_atom_of_its_element": {"Ca 3d": 0.016, "Sb 5s": 0.0, "Sb 5p": 0.002, "O 2p": 0.26}}, "structure": {"cell": {"a": 9.94, "b": 5.798, "c": 5.677, "beta": 123.47}, "sites": [["Ca", "2a", 0, 0, 0], ["Ca", "4i", 0.2466, 0, 0.7049], ["Sb", "2d", 0, 0.5, 0.5], ["O", "4i", 0.2771, 0, 0.1406], ["O", "8j", 0.0739, 0.2636, 0.3474]], "relaxed_in": "r²SCAN", "starting_structure": "a calculated one from the Alexandria database"}, "ground_state": {"method": "r²SCAN", "program": "our DFT code", "energy_above_hull_meV_per_atom": 81, "magnetic_order": "ferromagnetic"}, "notes_on_the_results": {"notes": ["Within 1.5 eV of the Fermi level the density of states, per eV and atom and averaged over about 0.1 eV, is highest (1.62) at −1.25 eV. It stays above half of that from −1.68 to −0.28 eV, which reaches beyond those 1.5 eV. Within 1.5 eV of the Fermi level it is lowest (0.000) at the upper end of that range.", "The remaining notes are on the crystal's structure and ground state.", "Another structure of this formula, one from Alexandria in space group R-3, lies 26 meV per atom below the crystal.", "The crystal's carriers and moments are those of holes in its anions' p bands. A functional without exact exchange spreads such holes too far, and so can a hybrid on the same symmetric structure. A real crystal would probably trap them, on single anions or in bonds between two, and not be a magnetic metal."]}, "run_times": {"this_property": ["Our DFT code, r²SCAN single point with density of states, 2 runs (10 atoms, 8×8×8 k-mesh, 14×14×14 k-mesh for the density of states, spin-polarised): 58 to 60 s each on 16 vCPUs (AMD EPYC).", "Of these, the runs added for the analysis of the shells (methods run: r²SCAN) used 15 vCPU-minutes.", "Of these, the runs added for the analysis of the Fermi level (methods run: r²SCAN) used 16 vCPU-minutes.", "A calculation may also rest on runs that weren't added for it."]}}